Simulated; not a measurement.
{"film": "amorphous In–Ga–Zn oxide (In:Ga:Zn = 3:2:1)", "defect": "one H in an oxygen vacancy", "method": "Plane-wave PAW DFT in VASP 6.6.1, with the potentials In_d, Ga_d_GW, Zn, O and H, at 450 eV, in a periodic amorphous cell of about 72 metal atoms, made self-consistent at the one k-point (¼, ¼, ¼). Each run begins with a rough one in PBEsol, which in a charged cell gives a BRMIX warning, as it starts from neutral atoms. Every run is a single point at a structure that r²SCAN relaxed in our DFT code, in a cell that a learned potential had quenched. A defect's structure is a minimum from a search about one site. It needn't be the lowest there, nor its charge the stable one. The cell has one defect for about 100 O, and a uniform background cancels any charge. Its O are matched to the perfect film's by the least movement, which also names any vacant site, and a distance from the defect is from the nearest of that site and its H. r²SCAN and LAK are meta-GGAs, and HSE06 is a screened hybrid. A shift is a core electron's binding energy, as XPS sees it, less its element's mean in the perfect cell. An initial-state shift has no hole, and is that of the depth of r²SCAN's 1s level, for the metals too. A shift with the hole comes from the cost in total energy of taking an electron from one atom's O 1s, In 3d, Ga 2p or Zn 2p shell and out of the cell, while the valence electrons relax, without spin, and the atoms and the other core electrons are held. That cost less the 1s level's depth is set against its mean over eight O, or two atoms of that metal, drawn at random from the perfect cell, and the difference is added to the initial-state shift. A defect's cell is aligned with the perfect one on the levels of the half of the atoms that lie furthest from the defect. The atoms described are any hydroxyl's O, the nearest metal to any H on metal and, where electrons are trapped, the nearby metal or pair of metals whose spheres gain most s electrons in r²SCAN. Beside an H, those must also match the metals that hold the electrons in our DFT code. If that leaves no O or no metal, the most changed one is added, which is that within 4 Å whose 1s level the defect moves most, up or down. In, Ga and Zn count as bonded to O within 2.65, 2.35 and 2.5 Å, and to H within 2.45, 2.2 and 2.25, and H to O within 1.3.", "film's_making": "The film is modelled by 8 cubic, periodic and stoichiometric cells of 174 atoms, with no surface and no hydrogen of their own. A learned potential cooled each from a melt, at 10 K/ps from 1,900 to 700 K, at no pressure. r²SCAN relaxed the cells to zero pressure, though a cube keeps a shear stress of about 1 GPa, and aged them: it put a vacancy (neutral, and +2) or a proton at each O, or a hydride beside each metal atom, relaxed, undid that and relaxed again, and kept any form that was over 0.04 eV lower with no O–O or metal–metal bond. A wider search can still find lower ones. A sputtered or ALD film isn't made so, and its structure may differ.", "known_errors": "An initial-state shift can have the wrong sign beside a defect: in our first 450 or so defects, r²SCAN's hole added 0.4 to 1.0 eV at a hydroxyl, and took 0.3 to 1.0 eV from a metal with trapped electrons, 0.2 ± 0.1 from a hydride's metal and 0.1 ± 0.2 from an O beside a vacancy. Beside a charged defect that was alone, with no free carriers, the shifts would be roughly 0.2 eV higher for each positive charge and lower for each negative one, which can be 100% of them, and that isn't added. The few drawn atoms leave the zero of the shifts with a hole unsure by about 0.04 eV, or 8% of a shift of 0.5 eV. In five defects' cells, a cutoff of 600 eV or four k-points moved r²SCAN's shifts by at most 0.01 eV, or 2% of their mean size. Between gases, such shifts were within about 5% of those of PySCF with all electrons, though each metal had only two or three gases. No larger cell was tried, and no second code has repeated a film.", "lab_check": "Against hydroxyls' measured O 1s shifts in eight crystalline hydroxides and oxyhydroxides, r²SCAN's were 14% (0.16 eV) off on average, mostly too small, which passes our bar of 25%. LAK's and HSE06's were 12% off. In amorphous InGaZnO₄, ZnGa₂O₄ and ZnAl₂O₄, seven separations of O 1s from a metal's line, less the same in that metal's own oxide, were 92% (0.23 eV) off in r²SCAN, which misses that bar, though the sources themselves scatter by 0.1 to 0.3 eV. The shifts of metal–metal bonds in GaSe and InSe had the right sign and were 33% too small, but are too few for a test. No shift at a vacancy or a hydride was checked.", "series": "XPS shifts: single H atoms in oxygen vacancies in amorphous In–Ga–Zn oxide (In:Ga:Zn = 3:2:1)", "cell": {"name": "cell 2, site 113", "atoms_with_no_defect": "In36 Ga24 Zn12 O102", "side_Å": 13.08, "film's_density_g/cm³": 6.15}, "charge": "−1", "hydrogen_is": "H on metal", "metals_about_the_vacant_site_in_the_perfect_film": "In2Ga2", "atoms_within_4_Å_of_the_defect_or_described_below,_by_their_numbers_in_this_cell,_xyz_in_Å": "the vacant site: 0.40 -0.91 0.13; H 173: 0.00 0.00 0.00; Ga 48: 0.47 1.19 1.11; O 146: -0.16 -2.48 0.59; In 19: -1.47 -0.90 -0.50; In 2: 1.39 -1.85 1.97; Ga 47: 2.46 -0.52 -0.91; O 90: 2.21 0.71 0.57; O 134: -0.42 2.39 -0.04; O 107: 1.52 -1.83 -1.94; O 114: 0.15 -0.18 2.53; O 136: -0.76 -0.04 -2.52; O 165: 2.88 -1.86 0.44; O 147: 1.77 0.78 -2.15; In 14: 0.25 -3.46 -1.30; O 98: -2.60 -0.77 1.35; In 27: -0.29 1.96 -2.31; O 110: -1.73 -2.48 -1.88; O 106: -3.20 0.12 -1.08; Ga 59: 0.96 -0.65 -3.28; Ga 53: -1.07 -3.77 1.69; O 96: 0.87 2.23 2.68; O 104: -0.55 -2.80 3.18; In 4: -1.73 -0.93 3.26; O 128: -2.14 2.35 2.23; Ga 56: 3.57 0.67 1.77; O 123: 2.80 -0.26 3.17; Zn 70: -2.16 3.32 0.52; In 0: 1.52 -5.37 0.58", "about_this_form": ["A wider search in r²SCAN has since found a lower form at this site and charge.", "In r²SCAN this form's highest filled level lies over the conduction edge or within 0.3 eV of it, so in a larger cell the band may take its electrons.", "Its H is bonded as at charge +1, and metals nearby trap the two further electrons. Except in Ga-rich films with no In, such forms nearly always lie over their site's form at +1 in HSE06, even with the Fermi level at the conduction edge."], "atoms": [{"line": "O 1s of atom 146", "is": "the most changed O within 4 Å", "neighbours_(and_how_many_O_each_metal_has)": "Ga at 1.92 Å (4 O), In at 2.16 Å (5 O), In at 2.17 Å (6 O), In at 2.31 Å (5 O)", "from_the_defect_Å": 1.73, "in_the_perfect_film": "Ga at 1.94 Å (4 O), In at 2.13 Å (5 O), In at 2.17 Å (4 O), In at 2.24 Å (6 O)", "moved_from_there_Å": 1.51, "initial-state_shift_in_r²SCAN_eV": 0.14, "of_which_the_change_from_the_perfect_film_eV": -0.52, "shift_with_the_hole_eV": {"r²SCAN": -0.19, "LAK": -0.23, "HSE06": -0.24}}, {"line": "Ga 2p of atom 48", "is": "the nearest metal to an H on metal", "neighbours": "O at 1.88, 1.89, 1.92 and 2.00 Å; H at 1.70 Å; nearest metal Zn at 3.02 Å", "from_the_defect_Å": 1.7, "in_the_perfect_film": "O at 1.88, 1.89, 1.96, 1.96 and 2.04 Å; nearest metal Zn at 3.00 Å", "moved_from_there_Å": 0.3, "initial-state_shift_in_r²SCAN_eV": 0.59, "of_which_the_change_from_the_perfect_film_eV": 0.14, "shift_with_the_hole_eV": {"r²SCAN": 0.37, "LAK": 0.41, "HSE06": 0.37}}, {"line": "In 3d of atom 0", "is": "a metal with a share of the trapped electrons", "neighbours": "O at 2.04, 2.18, 2.19 and 2.50 Å; nearest metal Ga at 2.94 Å", "from_the_defect_Å": 4.62, "in_the_perfect_film": "O at 1.99, 2.02, 2.08 and 2.17 Å; nearest metal Ga at 3.09 Å", "moved_from_there_Å": 0.41, "s_electrons_gained_in_r²SCAN": 0.12, "initial-state_shift_in_r²SCAN_eV": -0.1, "of_which_the_change_from_the_perfect_film_eV": -0.24, "shift_with_the_hole_eV": {"r²SCAN": -0.92, "LAK": -0.98, "HSE06": -1.05}}, {"line": "In 3d of atom 14", "is": "a metal with a share of the trapped electrons", "neighbours": "O at 2.13, 2.16, 2.16, 2.29 and 2.30 Å; nearest metal Zn at 2.89 Å", "from_the_defect_Å": 2.92, "in_the_perfect_film": "O at 2.09, 2.11, 2.12, 2.13 and 2.35 Å; nearest metal Zn at 2.98 Å", "moved_from_there_Å": 0.27, "s_electrons_gained_in_r²SCAN": 0.06, "initial-state_shift_in_r²SCAN_eV": -0.1, "of_which_the_change_from_the_perfect_film_eV": -0.4, "shift_with_the_hole_eV": {"r²SCAN": -0.73, "LAK": -0.79, "HSE06": -0.87}}], "other_atoms_within_4_Å": {"columns": "the atom (and its neighbours), its distance from the defect in Å, its initial-state shift in r²SCAN, and the change in that from the perfect film, in eV", "rows": ["In 19 (5 O and 1 H, was 6 O) 1.79 0.08 0.21", "In 2 (6 O) 2.29 0.53 0.38", "Ga 47 (5 O, was 6 O) 2.34 -0.25 0.23", "O 90 (Ga3) 2.39 0.53 0.31", "O 134 (In2GaZn) 2.43 0.17 -0.22", "O 107 (InGa2) 2.53 -0.22 -0.08", "O 114 (In2GaZn) 2.53 0.43 0.17", "O 136 (In3Ga) 2.63 0.01 -0.06", "O 165 (InGa2) 2.67 0.08 0.20", "O 147 (InGa2Zn) 2.89 -0.59 0.00", "O 98 (In3Zn) 3.03 0.23 0.09", "In 27 (6 O) 3.05 -0.16 0.16", "O 110 (In3Ga) 3.33 0.09 -0.11", "O 106 (In3, was In4) 3.38 -0.32 -0.18", "Ga 59 (5 O) 3.46 -0.25 -0.07", "Ga 53 (4 O) 3.58 0.07 0.01", "O 96 (Ga2Zn2) 3.59 0.47 0.07", "O 104 (In3Ga) 3.71 0.06 -0.24", "In 4 (6 O) 3.79 0.14 -0.06", "O 128 (Ga2Zn) 3.88 0.42 0.10", "Ga 56 (4 O) 3.90 0.54 0.25", "O 123 (In2GaZn, was InGaZn) 3.93 0.77 0.37", "Zn 70 (5 O, was 4 O) 4.00 0.12 -0.24"]}, "initial-state_shifts_in_r²SCAN_of_the_cell's_101_O": {"mean_change_from_the_perfect_film_of_the_15_within_4_Å_eV": -0.01, "greatest_eV": {"here": 1.02, "at_the_same_sites_in_the_perfect_film": 0.97}, "number_over_+0.8_eV": {"here": 3, "at_the_same_sites_in_the_perfect_film": 3}}, "rough_addition_to_the_shifts_beside_the_defect_if_it_were_alone,_with_no_background_or_free_carriers,_as_a_point_charge_in_the_film's_calculated_static_permittivity_eV": -0.19, "mean_seconds_for_one_hole_on_16_vCPUs,_with_the_last_two_starting_from_r²SCAN's_orbitals": {"the start in PBEsol": 249, "r²SCAN": 418, "LAK": 464, "HSE06": 2766}, "run_times": ["r²SCAN ground state, with core levels and field gradients, in VASP, 2 runs (174 atoms): 505 to 671 s each on 16 vCPUs (AMD EPYC, Intel Xeon).", "single points with a core hole in r²SCAN, then LAK, then HSE06, in VASP, 4 runs (174 atoms): 2,401 to 4,752 s each on 16 vCPUs (AMD EPYC, Intel Xeon).", "LAK ground state, with core levels and field gradients, in VASP (174 atoms): 1,119 s on 16 vCPUs (Intel Xeon).", "HSE06 ground state, with core levels and field gradients, in VASP (174 atoms): 3,786 s on 16 vCPUs (Intel Xeon)."]}